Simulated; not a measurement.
{"formula": "GaPSe4", "space_group": "P222", "property": "electric field gradients and quadrupole couplings", "method": {"name": "r²SCAN+rVV10", "program": "dft", "known_error": "In our tests on 74 crystals, 83 quadrupole couplings of various elements lay typically 10% from the measured ones, and within 25% four times in five, though small ones can be far off."}, "notes": ["The gradients are for atoms at rest. Vzz is the tensor's principal value of largest size. A coupling is the size of eQVzz/h, for the isotope's tabulated quadrupole moment Q (Stone, IAEA, INDC(NDS)-0833, 2021). A site's number counts its element's sites in the structure's order.", "The remaining notes are on the crystal's structure and ground state.", "The gap in r²SCAN+rVV10 is typically 20 to 30% too narrow, by our tests."], "caution": "Some of these results are doubtful; see the notes after them.", "values": {"sites": {"Ga1": {"Vzz_1e21_V_per_m2": 2.81, "asymmetry": 0.77, "Vzz_axis": "along c", "isotope": "69Ga", "quadrupole_coupling_size_MHz": 11.6, "highest_NQR_line_MHz": 6.36}, "Ga2": {"Vzz_1e21_V_per_m2": -2.54, "asymmetry": 0.91, "Vzz_axis": "along b", "isotope": "69Ga", "quadrupole_coupling_size_MHz": 10.5, "highest_NQR_line_MHz": 5.93}, "P1": {"Vzz_1e21_V_per_m2": 0.163, "asymmetry": 0.67}, "P2": {"Vzz_1e21_V_per_m2": -0.24, "asymmetry": 0.65}, "Se1": {"Vzz_1e21_V_per_m2": 43.9, "asymmetry": 0.71}, "Se2": {"Vzz_1e21_V_per_m2": 43.2, "asymmetry": 0.81}}}, "structure": {"cell": {"a": 6.074, "b": 6.089, "c": 9.105}, "sites": [["Ga", "1a", 0, 0, 0], ["Ga", "1g", 0, 0.5, 0.5], ["P", "1b", 0.5, 0, 0], ["P", "1d", 0, 0, 0.5], ["Se", "4u", 0.2124, 0.2295, 0.3708], ["Se", "4u", 0.2723, 0.2181, 0.875]], "relaxed_in": "r²SCAN+rVV10", "starting_structure": "a calculated one from the Open Quantum Materials Database"}, "ground_state": {"method": "r²SCAN+rVV10", "program": "dft", "energy_above_hull_meV_per_atom": 45, "magnetic_order": "none"}, "notes_on_the_results": {"notes": ["By Löwdin's projections, Ga1's p orbital along the axis of Vzz holds 0.57 electrons, and the two across it 0.57 each on average; Ga2's p orbital along the axis of Vzz holds 0.57 electrons, and the two across it 0.59 each on average. These counts move charge from anions to cations, so they compare only between sites with like neighbours, and to about 0.03 electron. In our tests an imbalance of under 0.2 electron followed the gradient poorly.", "Where the asymmetry is near 1, Vzz's sign and axis say little.", "The remaining notes are on the crystal's structure and ground state.", "The crystal lies 45 meV per atom above another structure of this formula, one built by analogy with a form of GaPS₄, in space group P2_1/c."]}, "run_times": {"this_property": ["r²SCAN+rVV10 single point with electric field gradients (12 atoms, 120 k-points): 27 s on 4 vCPUs (AMD EPYC).", "r²SCAN+rVV10 single point (12 atoms, 120 k-points): 43 s on 4 vCPUs (AMD EPYC).", "Together these used 4.7 vCPU-minutes."]}}